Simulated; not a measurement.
{"fragment": "AlCl3", "formula": "AlCl3", "covered_by": "Br*, 9 in the cell, or 7.7 a nm²", "face": "Al₃Sc(111)", "about": "Part of a network of reactions for the thermal atomic layer deposition of Al3Sc on itself. The slab was cut from the crystal at rev-vdW-DF2's lattice (a = 4.094 Å), and is 7.3 Å thick, with its lowest 50% of atoms held and Al and Sc outermost. In rev-vdW-DF2 it had the lowest surface energy of 9 endings of 5 low-index faces that aren't polar, each in its smallest cell, at chemical potentials midway between those of the film's equilibria with its two neighbouring solids. In rev-vdW-DF2's tests of this slab with Cl, CO and an adatom, a finer k-mesh than the energies' moved an energy of adsorption by up to 0.03 eV (2.3%), a wider cell (where the site was the same) by 0.04 eV (2.8%), and more held layers by 0.11 eV (7.6%), where the percentages are of those energies' mean size.", "method": "Plane-wave PAW DFT in our DFT code. rev-vdW-DF2 made the structures and vibrations, from starts that learned potentials proposed, and r²SCAN+rVV10, optB88-vdW and RPBE are single points on those structures. optB88-vdW is close kin to rev-vdW-DF2, so their agreement shows little. RPBE has no dispersion, so it binds large fragments too weakly, to the slab and to each other. A star marks what is adsorbed. Energies are electronic, with no zero-point energy unless they say so. PET-MAD ran with D3 dispersion. The slab is Al48Sc16, with its lowest 32 atoms held, in a cell of 1.16 nm² by 25 Å, with a dipole correction. Its k-mesh is 2×2 shifted for structures and 3×3 shifted for energies, which are extrapolated from a Gaussian smearing of 0.2 eV. Each energy had a search for lower electronic states. rev-vdW-DF2's also tested for a magnet, and the other methods have spin only where it found one. In a bond or a structure the slab's atoms are marked (s) and the layer's (l), and z is from the slab's highest atom under the layer alone. Atoms count as bonded within 1.22 times the sum of their covalent radii plus 0.1 Å, and hollows of different stacking aren't told apart. Wavenumbers are with the slab held still, so by the reduced mass the stretch of a bond to one of its atoms is too low, by up to about half where that atom is much the lighter. The layer is held still too, so the stretch of a heavy atom's bond to one of its light atoms can be several times too low. The layer's copies are spectators, and whatever the equation names is added to them. Every structure has that same count, which stay whole on the slab but are arranged anew, and its energy is taken against the layer alone, as its own search arranged it, which needn't be the lowest way. What is added can squeeze the spectators into the rest of a small cell, which can cost more than on a wide face at this coverage. Only a metal atom that is added, bare or in a complex, may bond to spectators, and not if one of its ligands is their like. Any other bond to one counts as another species, and so as another step. Whether such a layer would form, or last at a process's temperature, isn't tested here.", "the_layer_alone_in_rev-vdW-DF2": {"copies_by_their_bonds": {"Br to 1 Al and 1 Sc": 6, "Br to 2 Al and 1 Sc": 3}}, "known_errors": ["Against 9 binding energies of H, O and small molecules on Ru, Rh and Ir, derived from measurements, the mean absolute error was 0.33 eV (29% of the mean size) in rev-vdW-DF2, 0.49 (43%) in r²SCAN+rVV10, 0.33 (29%) in optB88-vdW and 0.29 (25%) in RPBE. In rev-vdW-DF2, all of them were too strong. RPBE's error is mostly that of NH₃ and two alkanes, which it binds too weakly or not at all. In rev-vdW-DF2, 7 differences between them of over 0.2 eV (0.61 on average) were 25% off, and 100% had the right sign. So rev-vdW-DF2 missed our pass mark (0.2 eV and 25%, with differences under 50% off and 85% right in sign). Trends between faces are barely tested. No measured case had a halogen, a precursor or a large ligand, or was on Mo or a compound.", "In all 26 whole reactions that were checked against tabulated enthalpies (of metal halides, carbonyls and RuO₄), all four methods put the way from the gaseous precursor to the film too far uphill, by a mean 1.6 to 1.9 eV a molecule (47% to 57% of the mean size). Their spread doesn't show this error, and how it's shared among the steps is unknown.", "That check is of clean faces. Among spectators only two values were checked, water's binding among O on Ru and CO's barrier to burning among O on Rh (with 0.44 of a layer, against the measured 0.5), and the mean absolute error was 0.18 eV (20% of the mean size) in rev-vdW-DF2, 0.33 (37%) in r²SCAN+rVV10, 0.18 (21%) in optB88-vdW and 0.27 (30%) in RPBE. These are too few for a pass.", "A lower arrangement may exist. A fragment that is no step's reactant has seldom had such a start.", "Of 161 random states and tops on covered faces, a search twice as long from another seed found one lower by over 0.1 eV for 29 (18%), by 1.12 eV at most, and only a higher one for 25. It found one for 1 of the 2 that had none.", "In 14 random cases with no spin in the narrower cells, VASP's r²SCAN+rVV10 gave the saddles' heights over their two ends within 0.008 eV of this program's on average (1.0% of their mean size), and 0.04 eV at worst."], "search": "The learned potential PET-MAD relaxed 56 starts, and then 32 changes to the lowest. The starts brought the free molecule down onto the layer or into a hole in it, or took its poses from the clean face, so a lower form may lie behind a barrier. Some were set aside, as it broke up (5 starts); a spectator rose out of contact with the slab (2 starts). Another learned potential relaxed the lowest again. DFT relaxed 5 of the proposed structures.", "reaction": "AlCl3(g) → AlCl3*", "its_energy_eV": {"covered": {"rev-vdW-DF2": -0.61, "r²SCAN+rVV10": -0.69, "optB88-vdW": -0.75, "RPBE": 0.07, "range": "0.82 eV, 155% of their mean size (0.14 eV without RPBE)", "signs": "differ, but only by RPBE's"}, "clean": {"rev-vdW-DF2": -1.8, "r²SCAN+rVV10": -1.85, "optB88-vdW": -1.84, "RPBE": -0.9}}, "rise_from_the_clean_face_eV": {"rev-vdW-DF2": 1.18, "r²SCAN+rVV10": 1.16, "optB88-vdW": 1.09, "RPBE": 0.98, "range": "0.20 eV, 18% of their mean size (0.09 eV without RPBE)", "signs": "agree"}, "entrance": {"about": "A rough estimate of what it costs to get through the layer. PET-MAD pressed the molecule through the layer onto the slab and lifted it off in several ways, and DFT relaxed only the highest point of the lowest one or two, with the height of its centre held and springs that keep its bonds from stretching far, which can raise it. A point whose layer then moved by over 0.8 Å is passed over, so the easiest way in may be lower. It lay 2.6 Å from the slab. That is no saddle, it includes any rearranging of the layer, and the factor has no entropy.", "above_the_free_molecule_eV": {"rev-vdW-DF2": 0.67, "r²SCAN+rVV10": 0.6, "optB88-vdW": 0.64, "RPBE": 2.3, "range": "1.70 eV, 162% of their mean size (0.07 eV without RPBE)", "signs": "agree"}, "°C": [200, 300, 400], "log10_Boltzmann_factor": {"rev-vdW-DF2": [-7.1, -5.9, -5.0], "r²SCAN+rVV10": [-6.4, -5.3, -4.5], "optB88-vdW": [-6.8, -5.6, -4.8], "RPBE": [-24.5, -20.2, -17.2], "range": [18.1, 14.9, 12.7], "range_without_RPBE": [0.7, 0.6, 0.5]}}, "in_rev-vdW-DF2": {"bonded": "it lies clear of the slab; Al to a spectator's Br", "bonded_on_the_clean_face": "Al to 2 Al and 1 Sc; Cl to 1 Al and 1 Sc; Cl to 1 Sc", "bonds_to_the_slab_Å": "none, and the nearest contact is 4.78 Å", "own_bonds_Å": {"Al1–Cl2": 2.11, "Al1–Cl3": 2.11, "Al1–Cl4": 2.11}, "bader_charge_e": -0.03, "bader_charges_e": {"Al1": 2.35, "Cl2": -0.79, "Cl3": -0.8, "Cl4": -0.79}, "work_function_eV": {"the_layer_alone": 4.85, "with_it": 5.76}, "wavenumbers_cm-1": "17 25 34 72 78 80 140 141 203 358 545 556", "to_the_nearest_spectators_Å": ["Al1–Br(l) 2.60", "Cl3–Br(l) 3.63", "Al1–Br(l) 3.89"], "structure_Å": "Al1 0.00 0.00 4.66; Cl2 -1.09 1.77 5.03; Cl3 -1.13 -1.78 4.51; Cl4 1.95 -0.16 5.43; Br(l) 0.68 0.52 2.20; Br(l) -0.64 -4.44 2.08; Br(l) -2.73 0.22 1.89"}, "notes": ["AlCl3* is bound differently on the clean face (Al to 2 Al and 1 Sc; Cl to 1 Al and 1 Sc; Cl to 1 Sc), so the two faces' values are of unlike states."], "run_times": ["a search for a fragment's layers with the learned potential PET-MAD (80 atoms): 1,519 s on 16 vCPUs (AMD EPYC).", "anneals by molecular dynamics, and relaxations with a learned potential, and not DFT (73 atoms): 122 s on one shared H100.", "relaxations with a learned potential, and not DFT, 2 runs (73 to 77 atoms): 1 s each on one shared H100.", "rev-vdW-DF2 relaxation of a slab in our DFT code, 9 runs (73 to 77 atoms): 44 to 91 s each on 16 vCPUs (AMD EPYC, Intel Xeon).", "rev-vdW-DF2 single point on a slab in our DFT code, with a search for lower electronic states, 5 runs (73 to 77 atoms): 13 to 427 s each on 16 vCPUs (AMD EPYC, Intel Xeon).", "a search for a fragment's poses with the learned potential PET-MAD (68 atoms): 628 s on 16 vCPUs (AMD EPYC).", "a search for a fragment's poses among spectators with the learned potential PET-MAD (77 atoms): 1,069 s on 16 vCPUs (Intel Xeon).", "r²SCAN+rVV10 single point on a slab in our DFT code, with a search for lower electronic states, 3 runs (73 to 77 atoms): 61 to 292 s each on 16 vCPUs (AMD EPYC, Intel Xeon).", "optB88-vdW single point on a slab in our DFT code, with a search for lower electronic states, 3 runs (73 to 77 atoms): 25 to 48 s each on 16 vCPUs (AMD EPYC).", "RPBE single point on a slab in our DFT code, with a search for lower electronic states, 3 runs (73 to 77 atoms): 17 to 19 s each on 16 vCPUs (AMD EPYC).", "rev-vdW-DF2 force constants of an adsorbate by finite differences in our DFT code (77 atoms): 422 s on 16 vCPUs (Intel Xeon).", "rev-vdW-DF2 relaxation with a molecule's height held in our DFT code, with the learned potential PET-MAD choosing the steps (77 atoms): 56 s on 16 vCPUs (AMD EPYC)."]}